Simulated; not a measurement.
{"step": "cyclo[CH2CH2CHCHCH]* → CpH* + H*", "abbreviations": {"CpH": "cyclopentadiene, C5H6"}, "face": "CoSi(100)", "about": "Part of a network of reactions for the thermal atomic layer deposition of CoSi on itself. The slab was cut from the crystal at rev-vdW-DF2's lattice (a = 4.419 Å), and is 7.5 Å thick, with its lowest 50% of atoms held and Co and Si outermost. In rev-vdW-DF2 it had the lowest surface energy, by only 1 to 3%, of 29 endings of 6 low-index faces that aren't polar, each in its smallest cell, at chemical potentials midway between those of the film's equilibria with its two neighbouring solids. In rev-vdW-DF2's tests of this slab with Cl, CO and an adatom, a finer k-mesh than the energies' moved an energy of adsorption by up to 0.008 eV (0.5%), a wider cell (where the site was the same) by 0.005 eV (0.3%), and more held layers by 0.01 eV (0.7%), where the percentages are of those energies' mean size. The clean slab has no moment in rev-vdW-DF2, but r²SCAN+rVV10 has a magnetic state that is 20 meV an atom lower, which isn't used.", "method": "Plane-wave PAW DFT in our DFT code. rev-vdW-DF2 made the structures and vibrations, from starts that learned potentials proposed, and r²SCAN+rVV10, optB88-vdW and RPBE are single points on those structures. optB88-vdW is close kin to rev-vdW-DF2, so their agreement shows little, and RPBE has no dispersion, so it binds large fragments too weakly. A star marks what is adsorbed. Each fragment is alone in its cell on a clean face, where a film that grows is crowded and rough. Energies are electronic, with no zero-point energy unless they say so. The slab is Co48Si48, with its lowest 48 atoms held, in a cell of 1.17 nm² by 25 Å, with a dipole correction. Its k-mesh is 2×2 shifted for structures and 3×3 for energies, which are extrapolated from a Gaussian smearing of 0.2 eV. Each energy had a search for lower electronic states. rev-vdW-DF2's also tested for a magnet, and the other methods have spin only where it found one. Wavenumbers are with the slab held still, so by the reduced mass the stretch of a bond to one of its atoms is too low, by up to about half where that atom is much the lighter. Reactants and products are each at their lowest found, and apart, from runs that aren't among those timed here. Atoms count as bonded within 1.22 times the sum of their covalent radii plus 0.1 Å, and hollows of different stacking aren't told apart.", "search": "The learned potential PET-MAD began 18 scans and 40 guesses with the bonds half made, and refined the lowest, which it also tried at 24 other places. Another learned potential climbed from 32 copies of the lowest tops. DFT tried 4 of the lowest paths, and a lower one may exist. Moves between sites and conformers are taken to be faster than the step. One calculator jumped between all these structures, which is the likely cause of any warning on its trajectory's energy.", "known_errors": ["Against 15 barriers of small molecules on Ru, Rh, Ir and NiAl, derived from measurements (three are those of functionals that match molecular beams, one of them RPBE), the mean absolute error was 0.41 eV (46% of the mean size) in rev-vdW-DF2, 0.50 (55%) in r²SCAN+rVV10, 0.35 (39%) in optB88-vdW and 0.16 (18%) in RPBE. On average rev-vdW-DF2 put the 7 from the gas 0.56 eV (77%) too low, the 5 splittings on the surface 0.29 eV (31%) too low and the 3 recombinations 0.28 eV (22%) too high. In rev-vdW-DF2, 29 differences between them of over 0.2 eV (0.87 on average) were 58% off, and 86% had the right sign. So rev-vdW-DF2 missed our pass mark (0.2 eV and 25%, with differences under 50% off and 85% right in sign). RPBE met it. Trends between faces are barely tested. No measured case had a halogen, a precursor or a large ligand, or was on Mo or a silicide.", "A random 162 steps were searched again on PET-MAD alone, about three times as hard and from another seed. In rev-vdW-DF2 its top was over 0.1 eV lower (about 14% of a typical barrier) in 24, and that much higher in 11. Only 10 of the lower ones were converged saddles that lead to the products, and those were at most 0.5 eV lower.", "As a test of the program alone, VASP made r²SCAN+rVV10 single points on the same structures for 1099 steps of smaller fragments without spin. Its barriers differed from our DFT code's by a mean 0.004 eV (0.6% of their mean size), and by at most 0.03."], "outcome": "The top is a saddle that was converged on DFT's forces, with a negative curvature along its mode. DFT relaxations from its two sides gave the structures before and after it. Those could stop at 0.05 eV/Å, so either may be a shelf and no true minimum.", "top_above_the_reactants_eV": {"rev-vdW-DF2": 0.93, "r²SCAN+rVV10": 0.93, "optB88-vdW": 1.07, "RPBE": 1.14, "range": "0.21 eV, 21% of their mean size (0.14 eV without RPBE)"}, "reaction_energy_eV": {"rev-vdW-DF2": 0.4, "r²SCAN+rVV10": 0.41, "optB88-vdW": 0.47, "RPBE": 0.57, "range": "0.17 eV, 37% of their mean size (0.07 eV without RPBE)", "signs": "agree"}, "rates": {"about": "By transition-state theory, at kT/h over the highest in free energy of the top and the two sides, with no tunnelling, diffusion or count of equivalent paths. Where two fragments meet, a constant is per site, and is to be multiplied by both coverages. The adsorbate's atoms vibrate harmonically on a rigid slab, with imaginary modes and those under 50 cm⁻¹ raised to that, which understates the entropy of what is loosely bound.", "°C": [200, 300, 400], "forward": {"rev-vdW-DF2_zero_point_change_to_the_top_eV": -0.16, "rev-vdW-DF2_prefactor_over_the_top_at_300_°C_per_s": "2.2e+12", "log10_rate_constant_per_s": {"rev-vdW-DF2": [4.1, 5.6, 6.7], "r²SCAN+rVV10": [4.2, 5.6, 6.7], "optB88-vdW": [2.6, 4.4, 5.6], "RPBE": [1.9, 3.8, 5.1], "range": [2.3, 1.8, 1.6], "range_without_RPBE": [1.6, 1.2, 1.1]}}, "backward": {"rev-vdW-DF2_zero_point_change_to_the_top_eV": -0.03, "rev-vdW-DF2_prefactor_over_the_top_at_300_°C_per_s": "6.9e+12", "log10_rate_constant_per_s": {"rev-vdW-DF2": [7.5, 8.5, 9.2], "r²SCAN+rVV10": [7.6, 8.6, 9.2], "optB88-vdW": [6.8, 7.9, 8.7], "RPBE": [7.1, 8.1, 8.9], "range": [0.8, 0.7, 0.5], "range_without_RPBE": [0.8, 0.7, 0.5]}}}, "in_rev-vdW-DF2": {"apart": {"cyclo[CH2CH2CHCHCH]*": "C to 1 Co (×2); C to 1 Si", "CpH*": "C to 1 Co (×3); C to 1 Si", "H*": "H to 1 Co and 1 Si"}, "along_the_path": {"before": {"eV_against_the_top_on_the_structures_mesh": -0.84, "parting_C5–H6_Å": 1.1, "bonded": "C to 1 Co (×2); C to 1 Si"}, "top": {"eV_against_the_top_on_the_structures_mesh": 0.0, "parting_C5–H6_Å": 1.53, "bonded": "C to 1 Co (×3); H to 1 Co; C to 1 Si"}, "after": {"eV_against_the_top_on_the_structures_mesh": -0.13, "parting_C5–H6_Å": 2.14, "bonded": "C to 1 Co (×3); H to 2 Co; C to 1 Si"}}, "at_the_top": {"bonds_to_the_slab_Å": {"C1–Co(s)": [2.15], "C3–Co(s)": [1.99], "C5–Co(s)": [2.23], "H6–Co(s)": [1.69], "C11–Si(s)": [1.96]}, "own_bonds_Å": {"C1–C3": 1.43, "C3–C5": 1.44, "C5–C8": 1.52, "C1–C11": 1.51, "C8–C11": 1.54}, "bader_charge_e": -0.72, "bader_charges_e": {"C1": -0.14, "C3": -0.12, "C5": -0.09, "C8": 0.04, "C11": -0.54}, "work_function_eV": {"clean": 4.79, "with_it": 4.12}, "d_band_centre_of_the_bonded_atoms_when_clean_eV": -1.05, "largest_move_of_a_slab_atom_Å": 0.29, "wavenumbers_cm-1": "747i 115 137 171 282 338 359 531 596 685 731 815 819 870 883 907 940 960 969 1012 1029 1054 1130 1168 1230 1240 1276 1340 1349 1424 2922 2972 2976 3058 3066 3101", "structure_Å": "C1 0.00 0.00 1.88; H2 -1.02 -0.38 1.96; C3 0.34 1.36 2.17; H4 -0.31 2.15 2.53; C5 1.79 1.40 2.13; H6 2.26 1.12 0.70; H7 2.35 2.31 2.33; C8 2.28 0.03 2.59; H9 3.31 -0.20 2.28; H10 2.23 0.00 3.70; C11 1.21 -0.90 1.98; H12 1.05 -1.85 2.51; Co(s) 0.65 1.21 0.21; Si(s) 1.71 -1.21 0.11"}}, "run_times": ["a search for a fragment's poses with the learned potential PET-MAD (108 atoms): 922 s on 16 vCPUs (AMD EPYC).", "a search for a step's saddles with the learned potential PET-MAD (108 atoms): 556 s on 16 vCPUs (AMD EPYC).", "rev-vdW-DF2 search for a saddle and its ends in our DFT code, with the learned potential PET-MAD choosing the steps, 2 runs (108 atoms): 687 to 1,150 s each on 16 vCPUs (AMD EPYC).", "rev-vdW-DF2 relaxation of a slab in our DFT code (96 atoms): 26 s on 16 vCPUs (AMD EPYC).", "rev-vdW-DF2 single point on a slab in our DFT code, with a search for lower electronic states, 3 runs (96 to 108 atoms): 18 to 516 s each on 16 vCPUs (AMD EPYC).", "r²SCAN+rVV10 single point on a slab in our DFT code, with a search for lower electronic states, 2 runs (96 to 108 atoms): 173 to 258 s each on 16 vCPUs (AMD EPYC).", "optB88-vdW single point on a slab in our DFT code, with a search for lower electronic states, 2 runs (96 to 108 atoms): 42 to 77 s each on 16 vCPUs (AMD EPYC).", "RPBE single point on a slab in our DFT code, with a search for lower electronic states, 2 runs (96 to 108 atoms): 36 to 56 s each on 16 vCPUs (AMD EPYC).", "searches for saddles and their ends with a learned potential, and not DFT (108 atoms): 16 s on one shared H100.", "rev-vdW-DF2 force constants of an adsorbate by finite differences in our DFT code, 2 runs (108 atoms): 729 to 881 s each on 16 vCPUs (AMD EPYC)."]}